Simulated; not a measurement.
{"formula": "Tl2PbCrCl6", "space_group": "P-1", "property": "magnetic ground state among collinear orders", "method": {"name": "r²SCAN+U+rVV10 (U = 1 eV on Cr)", "program": "dft", "known_error": "On oxides and halides with a U in our tests, it told rightly whether a magnet has a net moment or is an antiferromagnet in 158 of 184, missed measured ordered moments by 0.3 μB on average, and gave an order to 10 of 11 that really have none. Its competing phases and elements may have used any of our builds. Put on one zero, their energies agreed within 0.13 meV per atom in nine of ten, but about one magnetic run in fifty ended in another state."}, "notes": ["The moments are spins alone, and a site's is that within a sphere whose radius is about 0.4 of its atom's shortest bond.", "The values with spin–orbit coupling rest on a further run, with no atom moved and the spins started along c. All the others leave it out.", "In our tests on five chlorides and bromides, the gap in r²SCAN with a U was up to 1.5 eV too narrow."], "caution": "Some of these results are doubtful; see the notes after them.", "values": {"magnetic_order": "antiferromagnetic", "kind_of_order_is_decided_in_this_method": true, "net_moment_μB_per_formula_unit": 0.0, "site_moments_μB": {"Cr": [3.43, -3.43]}, "with_spin_orbit": {"sizes_of_spin_moments_μB": {"Cr": 3.42}}, "without_it_on_the_same_k_points": {"sizes_of_spin_moments_μB": {"Cr": 3.43}}, "list_of_orders": [{"order": "the ground state's order (spins opposed in all of the Cr–Cr pairs at 7.08 Å, none at 7.15 Å and all at 7.39 Å)", "energy_meV_per_magnetic_atom": -2.0}, {"order": "spins opposed in none of the Cr–Cr pairs at 7.08 Å, all at 7.15 Å and none at 7.39 Å", "energy_meV_per_magnetic_atom": -1.9}, {"order": "spins opposed in none of the Cr–Cr pairs at 7.08 Å, all at 7.15 Å and all at 7.39 Å", "energy_meV_per_magnetic_atom": -1.6}, {"order": "spins opposed in all of the Cr–Cr pairs at 7.08 Å, none at 7.15 Å and none at 7.39 Å", "energy_meV_per_magnetic_atom": -1.4}, {"order": "parallel spins", "energy_meV_per_magnetic_atom": 0}]}, "structure": {"cell": {"a": 7.145, "b": 7.08, "c": 7.422, "alpha": 62.77, "beta": 60.94, "gamma": 89.56}, "sites": [["Tl", "2i", 0.2355, 0.7337, 0.5004], ["Pb", "1a", 0, 0, 0], ["Cr", "1e", 0.5, 0.5, 0], ["Cl", "2i", 0.2098, 0.3533, 0.9843], ["Cl", "2i", 0.2171, 0.2817, 0.4922], ["Cl", "2i", 0.3655, 0.8185, 0.9626]], "relaxed_in": "r²SCAN+U+rVV10 (U = 1 eV on Cr)", "starting_structure": "a calculated one from the Alexandria database"}, "ground_state": {"method": "r²SCAN+U+rVV10", "program": "dft", "energy_above_hull_meV_per_atom": 47}, "notes_on_the_results": {"notes": ["By their coarse meshes of k-points, the list's energies can be several meV off.", "Spins are opposed in all of the Cr–Cr pairs at 7.08 Å and in none at 7.15 Å. The spins form alternating (011) layers, 5.9 Å apart. With its spins parallel, the net moment is 4.00 μB per formula unit, which counts the spin outside the spheres too.", "This is the lowest state found from eight collinear starts. The list's distances and energies, per Cr, are from rougher runs with fewer k-points, on the structure relaxed from parallel spins. With the full k-points, and relaxed only where that promised a gain, this state lies 2.8 meV per Cr below parallel spins. Relaxing this order promised next to no gain, so its structure is the one to which the parallel start relaxed. The list leaves out further states, from −1.4 up.", "The electrons with a U may settle in several states, and this is the lowest that a search found in this cell."]}}